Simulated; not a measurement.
{"formula": "Y2RhIrSi2", "space_group": "Pmc2_1", "property": "optical response and colour of a metal", "method": {"name": "r²SCAN", "program": "dft", "known_error": "In our tests on 21 metals, its reflectance near 633 nm missed the measured one by 4 percentage points in the median, but by 19 to 28 in copper, TiN and AuAl₂, and in an earlier test by 38 in VN."}, "notes": ["The spectrum is that of independent particles, without local fields or spin–orbit coupling. The free electrons' damping isn't calculated, but taken as 0.1 eV. The transitions between bands are smeared by 0.1 eV, and their lifetimes, which would smooth peaks and dips, are left out.", "A reflectance is a flat surface's at normal incidence, and the colour is that of its mirror reflection in daylight. They and ε are means over polarisations. The film is free-standing and has that mean ε, and the sunlight is AM1.5G. The sphere is far smaller than the wavelength, and a value for a range is a mean over photon energy. The dip is the lowest clear local minimum from 390 to 750 nm, and its place is only rough.", "The lowest plasmon is taken as the first energy at which ε₁ rises through zero with an ε₂ under 2, or under 5 if that zero is sharp. The strongest peak of energy loss can lie far higher. Over 8 eV ε₁ often grazes zero, so the plasmon can be many eV wide, and another zero could have counted. Its energy hasn't been tested against measurement."], "structure": {"cell": {"a": 4.231, "b": 7.406, "c": 6.875}, "sites": [["Y", "2a", 0, 0.0614, 0.0002], ["Y", "2b", 0.5, 0.4396, 0], ["Rh", "2a", 0, 0.3169, 0.3477], ["Ir", "2b", 0.5, 0.1828, 0.6552], ["Si", "2a", 0, 0.353, 0.7011], ["Si", "2b", 0.5, 0.1412, 0.2992]], "relaxed_in": "r²SCAN", "starting_structure": "a guess, made by putting other elements into another crystal's structure, and relaxing or resizing it with learned potentials"}, "values": {"unscreened_plasma_energy_of_free_electrons_eV": 2.68, "least_unscreened_plasma_energy_over_polarisations_eV": 2.26, "polarisation_of_plasmon_and_onset": "along a", "lowest_plasmon_eV": 17.0, "interband_onset_eV": null, "reflectance_percent": {"450 nm": 41, "550 nm": 44, "633 nm": 41, "650 nm": 42}, "permittivity_at_633_nm": {"ε1": 6.4, "ε2": 13}, "dip_in_reflectance": {"wavelength_nm": 610, "reflectance_percent": 41}, "interband_ε2": {"0.5 eV": 32, "0.75 eV": 24, "1 eV": 28, "1.25 eV": 24, "1.5 eV": 18, "2 eV": 13, "3 eV": 13, "5 eV": 7.6}, "colour_CIELAB": {"L*": 72, "a*": -4, "b*": 1, "C*": 4}, "sunlight_absorbed_by_an_opaque_piece_percent": 52, "daylight_through_a_10_nm_film_percent": 29, "width_of_hyperbolic_range_eV": 0.0, "absorption_of_a_small_sphere_in_water_um2_per_um3": {"400 to 700 nm": 14, "700 to 1350 nm": 6.1}, "mean_interband_ε2_from_800_to_2500_nm": 25}, "ground_state": {"method": "r²SCAN", "program": "dft", "energy_above_hull_meV_per_atom": 0, "magnetic_order": "none"}, "notes_on_the_results": {"notes": ["The free electrons' plasma energy is 2.68 eV (3.1 along a, 2.6 along b and 2.3 along c). The plasmon is given for light polarised along a, where the crystal conducts best. That polarisation's ε₁ first rises through zero at 0.66 eV, but with an ε₂ of 21 that is too damped to count as a plasmon. The lowest zero that is sharp, or has little loss, is the plasmon at 17.00 eV.", "For light polarised along a, the ε₂ of the transitions between bands is already over 1 at 0.3 eV, the lowest energy that is looked at, so no onset is given. A clear window, in which it stays under 1 just above the plasmon, is looked for only where the plasmon lies under 5 eV.", "At 633 nm, depending on the polarisation, it reflects 42% along a, 42% along b and 39% along c, a contrast of 3 points.", "The absorption of a small sphere of it in water has no strong, clear peak between 0.5 and 5 eV, but rises to 50 μm² per μm³ by 5 eV. The sphere's plasmon needs ε₁ near −3.5 and a small ε₂.", "From 6.48 eV to 7.09 eV, ε₁ is negative for one polarisation and positive for another, and that is the widest of several such stretches. But to count as hyperbolic it has to be larger in size than ε₂ in both, and no such range is 0.05 eV wide. Within that stretch it comes nearest at 6.88 eV, where ε is 0.13 + 7.0i along a, 0.67 + 7.0i along b and −0.39 + 6.4i along c."]}, "run_times": {"this_property": ["r²SCAN single point with independent-particle optics (12 atoms, 300 k-points, 150-point k-mesh for the optics, 170 bands, k·p interpolation between the k-points): 2.9 min on 4 vCPUs (AMD EPYC)."]}}